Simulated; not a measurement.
{"formula": "YCoP", "space_group": "P-6m2", "property": "magnetic ground state among collinear orders", "method": {"name": "r²SCAN", "program": "dft", "known_error": "On metals of V to Ni other than oxides and halides in our tests, it told rightly whether a magnet has a net moment or is an antiferromagnet in 82 of 96, made strong magnets' net moments 14% too large on average, and gave moments to 13 of 22 that have no magnetic order. Its competing phases and elements may have used any of our builds. Put on one zero, their energies agreed within 0.13 meV per atom in nine of ten, but about one magnetic run in fifty ended in another state."}, "notes": ["The moments are spins alone, and a site's is that within a sphere whose radius is about 0.4 of its atom's shortest bond.", "r²SCAN puts the magnetic metals Cr, Fe and Co too low in energy beside many of their compounds, so one that has been made can seem unstable, most of all where that element is among its competing phases.", "Plain r²SCAN's moments in the antiferromagnetic metals that we tested were about right where the measured ones are large, but 1 to 2 μB too high where those are about 2 μB or less. Plain r²SCAN also gives moments, small or large, to many metals that have no magnetic order."], "caution": "Some of these results are doubtful; see the notes after them.", "values": {"magnetic_order": "antiferromagnetic", "kind_of_order_is_decided_in_this_method": true, "net_moment_μB_per_formula_unit": 0.0, "site_moments_μB": {"Co": [0.8, -0.8]}, "list_of_orders": [{"order": "the ground state's order (spins opposed in none of the Co–Co pairs at 3.83 Å, all at 4.00 Å and none at 6.63 Å)", "energy_meV_per_magnetic_atom": -25}, {"order": "parallel spins", "energy_meV_per_magnetic_atom": 0}, {"order": "spins opposed in 2/3 of the Co–Co pairs at 3.83 Å, none at 4.00 Å and 1/3 at 6.63 Å (0.3 μB on Co)", "energy_meV_per_magnetic_atom": 22}, {"order": "spins opposed in 2/3 of the Co–Co pairs at 3.83 Å, none at 4.00 Å and 2/3 at 6.63 Å (0.6 μB on Co)", "energy_meV_per_magnetic_atom": 23}]}, "structure": {"cell": {"a": 3.819, "c": 4.032}, "sites": [["Y", "1a", 0, 0, 0], ["Co", "1d", "1/3", "2/3", 0.5], ["P", "1f", "2/3", "1/3", 0.5]], "relaxed_in": "r²SCAN", "starting_structure": "a calculated one from the Alexandria database"}, "ground_state": {"method": "r²SCAN", "program": "dft", "energy_above_hull_meV_per_atom": 174}, "notes_on_the_results": {"notes": ["By their coarse meshes of k-points, the list's energies can be several meV off.", "Another structure of this formula, one from Alexandria in space group I4_1md, lies 12 meV per atom below the crystal.", "Spins are parallel out to 3.82 Å, and opposed in all of the Co–Co pairs at 4.03 Å and in all at 5.55 Å. The spins form alternating (001) layers, 4.0 Å apart.", "This is the lowest state found from seven collinear starts. The list's distances and energies, per Co, are from rougher runs with fewer k-points, on the structure relaxed from parallel spins. With the two compared states relaxed and with the full k-points, this state lies 22 meV per Co below parallel spins. The list leaves out further states, from +25 up."]}}